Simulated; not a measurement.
{"formula": "Ge3Ir2Te3", "space_group": "R-3", "property": "spin–orbit splittings at the band edges", "method": {"name": "r²SCAN with spin–orbit coupling", "program": "dft", "known_error": "In our tests on 11 semiconductors with no atom heavier than tellurium, r²SCAN's split-off energies were typically 5% under the measured ones (in Carrier and Wei, arXiv:cond-mat/0403409), while its gaps are usually too narrow, and its spin splittings have had only one test against measurement (Sakano et al., arXiv:1205.3005)."}, "notes": ["The bands, and so the gap, were made self-consistent with spin–orbit coupling, with no atom moved.", "The crystal has an inversion, which with time reversal keeps every level twofold, so no band's spins are split."], "caution": "The crystal's structure or ground state is in some doubt; see the notes after the results.", "structure": {"cell": {"a": 12.724, "c": 15.642}, "sites": [["Ge", "18f", 0.0012, 0.1643, 0.3399], ["Ge", "18f", 0.0555, 0.7858, 0.9452], ["Ir", "6c", 0, 0, 0.2576], ["Ir", "18f", 0.0015, 0.4972, 0.7454], ["Te", "18f", 0.0225, 0.1847, 0.8341], ["Te", "18f", 0.0515, 0.5972, 0.0982]], "relaxed_in": "r²SCAN", "starting_structure": "a calculated one from the Alexandria database"}, "values": {"r²SCAN_gap_without_the_coupling_eV": 0.86, "r²SCAN_gap_with_the_coupling_eV": 0.85, "valence_top_at": "Γ", "conduction_bottom_at": "Γ", "valence_spin_splitting_meV": 0, "valence_spin_splitting_coefficient_α_eV_Å": 0, "conduction_spin_splitting_meV": 0, "conduction_spin_splitting_coefficient_α_eV_Å": 0}, "ground_state": {"method": "r²SCAN", "program": "dft", "energy_above_hull_meV_per_atom": 0, "magnetic_order": "none"}, "notes_on_the_results": {"notes": ["Without the coupling, the conduction edge at Γ has three levels within 53 meV. With it, the second pair of levels there lies 28 meV higher than the first, and the third 158 meV higher. The closest fit to one threefold level has a split-off energy of 137 meV, with the reverse of the coupling's sign in p orbitals. That doesn't count as a value, since without the coupling another level lies 445 meV higher, and the coupling here may be strong enough to mingle the two.", "Without the coupling, the valence edge isn't a threefold level that lies clear of the other bands, so it gets no split-off energy.", "The remaining notes are on the crystal's structure and ground state.", "Without spin–orbit coupling, a narrow gap in r²SCAN of a compound of Sb, Te, Hg or Tl can be too wide as well as too narrow."]}, "run_times": {"this_property": ["r²SCAN+SOC single point with band energies (32 atoms, 3×3×3 k-mesh, with a search for the band edges over many further k-points): 51 s on 16 vCPUs (AMD EPYC)."]}}